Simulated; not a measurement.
{"what": "The passage of one K atom through graphene with a single C vacancy whose 3 rim atoms are replaced by N.", "series": ["Metals through graphene with a single C vacancy whose 3 rim atoms are replaced by N (the metal changes)", "K through openings in graphene (the opening changes)"], "method": "Plane-wave PAW DFT in our DFT code, with a smooth cutoff about 510 eV, Gaussian smearing of 0.05 eV, a dipole correction and a search for lower electronic states at each minimum and top. Structures, and every value that names no other method, are from r²SCAN+rVV10 on a shifted 2×2 k-mesh, at its own lattice constant. The values of HSE06+rVV10, rev-vdW-DF2, RPBE are single points at those structures, and not their own minima or saddles. HSE06's rVV10 has our DFT code's own fitted damping. RPBE has no dispersion. Each value under energies includes the change that r²SCAN+rVV10 gave on a shifted 4×4 k-mesh. The periodic cell is neutral, with one guest, and the sheet free-standing, with no substrate, metal film or field. Energies are static, with no zero-point or thermal terms, and with collinear spin and no spin–orbit coupling.", "search": "The learned potential PET-MAD-S 1.6 proposed the structures: it dropped the atom on up to ten spots of each face (or of one, where they're alike) and put it at 16 random places in the sheet, all within 2.3 Å of the defect's middle, and relaxed 15 ways through, of which 2 had their minima relaxed in DFT. The minima and tops given here were then relaxed in r²SCAN+rVV10, with every atom free and the cell fixed, the tops by a climbing elastic band. The atom was also dropped into the widest channel in r²SCAN+rVV10 itself. The path is the lowest over all those hops, which may be joined through copies by symmetry. Hops that looked far lower than the highest weren't climbed. No path was tried on which the atom stays behind in place of one of the sheet's, so a lower route may exist.", "lab_check": "The barriers are unchecked, as we found no measured one for a metal's passage through a known opening. Against related measurements, mostly on supported sheets or bulk crystals, r²SCAN+rVV10 missed two of our marks. Taking a top under the free atom's energy plus 0.3 eV as passable, it gave 4 of 5 reported outcomes (3 of them inferred with DFT's help), but not the only one that was blocked, Au at bilayer silica. For K on graphene it gave a binding 46% (0.46 eV) stronger, and a height just over 7% lower, than those on graphite, against marks of 25% and 7%. It met our marks on 6 bond lengths in graphene's holes (1.2% off on average; 4 are EXAFS fits of N-doped carbon powders) and on adatoms' sites and magnetism (5 of 6 right, but not Co's site).", "known_errors": "The search can miss a lower path or minimum. A second one, with other random starts and twice the effort, moved 5 of 58 random cases' barriers by over 0.1 eV: one down by 0.4 eV (53%), and four up by 8 to 14%. Another learned potential led DFT to a barrier over 0.1 eV lower in 2 of 27 (by 4 to 5%), and to such a deeper minimum in 1 of 28 (by 7% of its binding). Cells about twice as large moved 10 barriers by 0.05 eV on average (1.5% of their mean, but 45% of the smallest), and their binding energies by up to 7%, though the cases that depend most on the k-mesh weren't among them. In 4 cases VASP, on the same structures, differed by up to 0.02 eV in the barrier (at most 8%) and up to 0.13 eV in the binding energy (29% of that one).", "definitions": "A minimum counts if the guest has pulled none of the sheet's atoms from its place and lies within 3.1 Å of the defect's axis, or else only where no other was found. A landing is the lowest such one that an atom dropped from that side relaxed into, which can lie within the sheet, or at which the proposed paths stopped at over 0.5 Å from the middle on that side, if the way from there has the same top. A barrier is the path's top over that landing, so it leaves out the energy to get away again afterwards. The binding energy is the free atom's and the empty sheet's, less that of the deepest minimum that counts, which needn't lie on the path. A height is over the sheet's middle plane, as that lies about the atom. The solid metal is bcc K.", "empty_sheet": {"cell": "N3C68", "unstrained_lattice_constant_A": 2.455, "faces_are_alike": true, "widest_straight_channel_radius_to_the_nuclei_A": 1.5, "buckling_A": 0.37, "cell_moment_muB": {"r²SCAN+rVV10": 1.0, "HSE06+rVV10": 1.0, "rev-vdW-DF2": 0.68, "RPBE": 0.87}, "work_function_of_the_upper_face_eV": 4.62, "about": "This is the lowest form that was found from starts near the plain cut. One whose atoms have hopped to other sites could be lower.", "largest_move_as_the_opening_relaxed_A": 0.21}, "free_atom_moment_muB": {"r²SCAN+rVV10": 1.0, "HSE06+rVV10": 1.0, "rev-vdW-DF2": 1.0, "RPBE": 1.0}, "outcome": "In r²SCAN+rVV10 the cell's moment is 0 μB at the upper landing and 2 at the top, so the barrier assumes that the spin changes freely on the way.", "energies": {"barrier_from_above_eV": {"r²SCAN+rVV10": 8.23, "HSE06+rVV10": 8.61, "rev-vdW-DF2": 8.13, "RPBE": 7.89}, "binding_energy_eV": {"r²SCAN+rVV10": 3.49, "HSE06+rVV10": 3.47, "rev-vdW-DF2": 3.25, "RPBE": 2.78}, "top_over_the_free_atom_eV": {"r²SCAN+rVV10": 4.74, "HSE06+rVV10": 5.14, "rev-vdW-DF2": 4.88, "RPBE": 5.11}, "deepest_minimum_over_the_solid_metal_eV": {"r²SCAN+rVV10": -2.57}, "top_over_the_solid_metal_eV": {"r²SCAN+rVV10": 5.66}, "deepest_minimum_over_an_adatom_on_the_perfect_sheet_eV": {"r²SCAN+rVV10": -2.03, "HSE06+rVV10": -2.14, "rev-vdW-DF2": -2.0, "RPBE": -1.9}, "top_over_an_adatom_on_the_perfect_sheet_eV": {"r²SCAN+rVV10": 6.2, "HSE06+rVV10": 6.47, "rev-vdW-DF2": 6.13, "RPBE": 5.99}}, "agreement": {"barrier_from_above": "The 4 functionals span 0.72 eV (9% of r²SCAN+rVV10's value), and agree on the sign.", "binding_energy": "The 4 functionals span 0.71 eV (20% of r²SCAN+rVV10's value), and agree on the sign.", "top_over_the_free_atom": "The 4 functionals span 0.40 eV (8% of r²SCAN+rVV10's value), and agree on the sign."}, "rates": {"about": "log₁₀ of the passages a second of an atom at the upper landing, by Arrhenius's law with an assumed, and not calculated, attempt frequency of 10¹³ per second. It leaves out getting away on the far side, and the atom's leaving by easier ways.", "at_100_C": {"r²SCAN+rVV10": -98.2, "HSE06+rVV10": -103.3, "rev-vdW-DF2": -96.8, "RPBE": -93.6, "spread_in_decades": 9.7}, "at_400_C": {"r²SCAN+rVV10": -48.6, "HSE06+rVV10": -51.5, "rev-vdW-DF2": -47.9, "RPBE": -46.1, "spread_in_decades": 5.4}}, "landing_from_above": {"height_A": 2.18, "nearest_neighbours_A": {"N": [2.58, 2.58, 2.58]}, "guest_hirshfeld_moment_muB": 0.0, "guest_bader_charge_e": 0.88, "largest_move_of_a_sheet_atom_A": 0.41, "cell_moment_muB": {"r²SCAN+rVV10": 0.0, "HSE06+rVV10": 0.0, "rev-vdW-DF2": 0.0, "RPBE": 0.0}, "work_function_of_the_upper_face_eV": 3.27}, "top_of_the_path": {"height_A": 0.16, "nearest_neighbours_A": {"C": [2.25, 2.37, 2.67, 2.73, 2.75, 2.83, 2.96, 2.96], "N": [2.27, 2.32, 2.71]}, "guest_hirshfeld_moment_muB": 0.1, "guest_bader_charge_e": 0.79, "sheet_bonds_opened": ["C–N from 1.33 to 3.95 Å"], "largest_move_of_a_sheet_atom_A": 2.58, "cell_moment_muB": {"r²SCAN+rVV10": 2.0, "HSE06+rVV10": 2.0, "rev-vdW-DF2": 2.0, "RPBE": 2.0}, "work_function_of_the_upper_face_eV": 4.27, "energy_of_bending_the_sheet_alone_eV": 6.54}, "path": {"about": "From above to below, in r²SCAN+rVV10, without the finer mesh. Energies count from the landing from above, and the images' include the smearing's entropy.", "steps": [{"minimum_eV": 0.0, "height_A": 2.18, "nearest_neighbours_A": {"N": [2.58, 2.58, 2.58]}}, {"hop": "climbed", "top_eV": 8.24, "images_height_A": [2.18, 2.15, 2.12, 2.09, 2.11, 0.16, -1.89, -2.23, -2.18], "images_eV": [0.0, 2.42, 5.66, 0.22, 4.94, 8.25, 5.18, 1.15, 0.0], "images_cell_moment_muB": [0.0, 0.0, 0.0, 0.0, 0.0, 0.0, 0.0, 0.0, 0.0], "its_dips_relaxed": [{"minimum_eV": 0.0, "height_A": 2.18, "nearest_neighbours_A": {"N": [2.58, 2.58, 2.58]}}]}, {"minimum_eV": 0.0, "height_A": -2.18, "nearest_neighbours_A": {"N": [2.58, 2.58, 2.58]}}], "crosses_this_far_from_the_axis_A": 0.9, "higher_paths_tops_eV": [9.0]}, "structures": {"about": "Cartesian positions in Å, from r²SCAN+rVV10, of the guest and of 24 of the sheet's atoms about its way.", "cell": [[14.728, 0.0, 0.0], [-7.364, 12.755, 0.0], [0.0, 0.0, 14.0]], "empty": ["N 1.30 -0.75 -0.04", "C -1.17 2.14 -0.05", "N -0.01 1.50 -0.17", "C -1.22 3.56 -0.01", "C 1.27 -2.08 0.02", "C 2.47 -2.84 0.02", "C 2.44 -0.06 -0.05", "C 3.70 -0.72 -0.03", "C 1.16 2.13 -0.10", "C 2.41 1.39 -0.09", "C 0.00 4.27 -0.02", "C 1.22 3.56 -0.03", "C 3.70 -2.13 0.00", "C 4.91 -0.01 -0.03", "C 3.64 2.10 -0.06", "C -3.69 -0.72 0.01", "C -3.69 -2.13 0.02", "C -2.47 -2.83 0.03", "C -2.44 -0.05 0.07", "N -1.30 -0.74 0.20", "C -2.41 1.39 0.01", "C 0.00 -4.20 0.05", "C -1.26 -2.08 0.10", "C 0.00 -2.78 0.07"], "landing_from_above": ["K 0.00 0.00 2.33", "N 1.31 -0.76 0.24", "C -1.18 2.15 0.13", "N 0.00 1.52 0.24", "C -1.23 3.56 0.00", "C 1.27 -2.09 0.13", "C 2.47 -2.84 0.00", "C 2.45 -0.06 0.12", "C 3.70 -0.72 0.00", "C 1.18 2.15 0.13", "C 2.41 1.39 0.13", "C 0.00 4.27 -0.03", "C 1.23 3.56 0.00", "C 3.70 -2.13 -0.03", "C 4.91 0.00 -0.02", "C 3.65 2.11 0.05", "C -3.70 -0.72 0.00", "C -3.70 -2.13 -0.03", "C -2.47 -2.84 0.00", "C -2.45 -0.06 0.13", "N -1.31 -0.76 0.24", "C -2.41 1.39 0.13", "C 0.00 -4.21 0.05", "C -1.27 -2.09 0.13", "C 0.00 -2.79 0.13"], "top_of_the_path": ["K 0.77 -0.44 -0.15", "N 2.32 -0.37 -2.38", "C -1.18 2.15 -0.31", "N -0.04 1.60 -0.74", "C -1.24 3.56 -0.17", "C 1.24 -2.40 0.84", "C 2.42 -2.86 0.32", "C 2.76 0.11 -1.31", "C 3.70 -0.71 -0.45", "C 1.18 2.21 -0.69", "C 2.46 1.52 -0.83", "C -0.01 4.28 -0.21", "C 1.22 3.59 -0.36", "C 3.62 -2.08 -0.05", "C 4.91 0.00 -0.29", "C 3.67 2.17 -0.48", "C -3.71 -0.73 0.26", "C -3.72 -2.14 0.34", "C -2.51 -2.87 0.48", "C -2.45 -0.06 0.31", "N -1.36 -0.78 0.68", "C -2.39 1.37 0.01", "C -0.05 -4.30 0.51", "C -1.33 -2.13 0.70", "C -0.05 -2.90 0.77"]}, "run_times": ["relaxation with r²SCAN+rVV10 in our DFT code (2 atoms): 4 s on 8 vCPUs (AMD EPYC).", "starting structures, relaxed by the learned potential PET-MAD-S 1.6 (71 atoms): 63 s on 4 vCPUs (AMD EPYC).", "r²SCAN+rVV10 relaxations in our DFT code, with searches for lower electronic states, 8 runs (71 to 72 atoms): 127 to 316 s each on 16 vCPUs (AMD EPYC).", "a search for resting places and paths, by the learned potential PET-MAD-S 1.6 (72 atoms): 740 s on 8 vCPUs (AMD EPYC).", "r²SCAN+rVV10 climbing elastic band in our DFT code, with a search for lower electronic states at its top, 3 runs (72 atoms): 497 to 4,171 s each on 16 vCPUs (AMD EPYC).", "single points in our DFT code, with searches for lower electronic states, by r²SCAN+rVV10, rev-vdW-DF2, RPBE, 4 runs (1 to 72 atoms): 69 to 556 s each on 16 vCPUs (AMD EPYC).", "HSE06+rVV10 single point in our DFT code, started from r²SCAN+rVV10's, with searches for lower electronic states, 4 runs (1 to 72 atoms): 12 to 43 s each on one H200.", "single points in our DFT code, with searches for lower electronic states, by r²SCAN+rVV10 (71 atoms): 206 s on 16 vCPUs (Intel Xeon).", "r²SCAN+rVV10 relaxation of the solid metal in our DFT code (1 atoms): 16 s on 8 vCPUs (AMD EPYC)."]}